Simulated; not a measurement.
{"formula": "FrUI6", "space_group": "C2", "property": "orbital make-up of the electronic states", "method": {"name": "r²SCAN+U (U = 1 eV on uranium), with Löwdin's projections of the states", "program": "dft", "known_error": "We haven't tested it with a U on an f shell, and without a U another choice of orbitals often changes a share by 10 to 60% of itself, and typically moves a centre by 0.1 eV, or by 0.3 for an early metal's d and 0.7 for a metal's p."}, "notes": ["The DFT code projects the states on free atoms' orbitals, made orthogonal by Löwdin's method, and our own script averages over energy, so counts and shares are approximate.", "A shell's centre is the mean energy of the middle 80% of its filled states, over all its element's atoms, and its marks are the means around their 10% and 90% points. Its count includes its share of the bonds, so a formally empty shell has one too.", "Energies are from the valence-band top, and states are counted down to −12 eV, or −17 for U 6d and I 5p. A shell may have gaps between its marks, so its centre is a mean and needn't be a level. Weight in a distant band can pull a mark far out, and the centre too.", "The U lowers the filled states of the shell that it acts on and raises the empty ones, so these figures depend on its size.", "In reality the 5f states of U are much changed by spin–orbit coupling and by correlation, which are left out, so their figures are only a rough guide.", "The shares of the highest filled and the lowest empty state are means over any states that are degenerate with them. Those within 0.3 eV can differ, since a flatter band nearby can outweigh that state.", "The rest of the states lies in shells that aren't named, such as most elements' outer s, or in no orbital, as between the atoms. Most metals' empty p shells aren't projected on, so their neighbours' counts and shares take in part of that weight.", "The d shell of U is wide enough to take in part of the neighbours' states, so its weight in the filled states can be too high.", "These states are calculated without spin–orbit coupling, which would split I 5p.", "The remaining notes are on the crystal's structure and ground state.", "Nearly all the compounds of Fr from which the hull is built are copies of like elements' compounds, so a missing competing phase is likelier than usual.", "The ground state's moments on uranium are the spins alone, without the orbital moments that spin–orbit coupling brings. The real moments on uranium, and their order, may be quite different, or they may vanish.", "In our tests on UO₂, CeO₂ and CeF₃, the gap in r²SCAN+U was about 1 to 3 eV too narrow (against the measured gaps in Chen and Kaltsoyannis, J. Phys. Chem. C 126, 11426, 2022; Lukens et al., Chemical Science, 2023; and Itoh et al., Journal of Luminescence, 2009).", "r²SCAN+U can choose the wrong magnetic order, or give one to a crystal that really has none."], "caution": "The crystal's structure or ground state is in some doubt; see the notes after the results.", "values": {"filled_shells": {"U 6d": {"electrons_per_atom": 2.7, "centre_eV": null, "lower_mark_eV": null, "upper_mark_eV": -1.6}, "U 5f": {"electrons_per_atom": 2.8, "centre_eV": -1.08, "lower_mark_eV": -1.4, "upper_mark_eV": -0.7}, "I 5p": {"electrons_per_atom": 5.2, "centre_eV": -1.33, "lower_mark_eV": -2.4, "upper_mark_eV": -0.4}}, "shares_within_0.3_eV_of_the_valence_band_top_percent": {"I 5p": 98, "U 5f": 1, "the rest": 1}, "shares_within_0.3_eV_of_the_conduction_band_bottom_percent": {"U 5f": 66, "I 5p": 32, "the rest": 2}, "shares_of_the_highest_filled_state_percent": {"I 5p": 99}, "shares_of_the_lowest_empty_state_percent": {"U 5f": 69, "I 5p": 27, "the rest": 3}}, "structure": {"cell": {"a": 7.409, "b": 15.518, "c": 7.753, "beta": 97.08}, "sites": [["Fr", "2a", 0, 0, 0], ["U", "2b", 0, 0.2798, 0.5], ["I", "4c", 0.2774, -0.0845, 0.6316], ["I", "4c", 0.2355, 0.1499, 0.3683], ["I", "4c", 0.2372, 0.2753, 0.8342]], "relaxed_in": "r²SCAN+U (U = 1 eV on uranium)", "starting_structure": "a guess, made by putting other elements into another crystal's structure, with its cell estimated from like compounds, by learned potentials and a fit to DFT's volumes"}, "ground_state": {"method": "r²SCAN+U", "program": "dft", "energy_above_hull_meV_per_atom": 53, "magnetic_order": "antiferromagnetic"}, "notes_on_the_results": {"notes": ["Part of U 6d lies far down, among the s bands, which pull its lower mark down to −11.6 eV, and can pull its centre too, which comes out at −3.23 eV, so neither is given as a value.", "The remaining notes are on the crystal's structure and ground state.", "The crystal's relaxation moved far from the starting structure.", "Another structure of this formula, one built by analogy with a form of CsUI₆, in space group C2/m, lies 25 meV per atom below the crystal.", "The electrons with a U may settle in several states, and this is the lowest that a search found in this cell."]}, "run_times": {"this_property": ["r²SCAN+U single point with density of states (16 atoms, 36 k-points, 280-point k-mesh for the density of states, spin-polarised): 11 min on 16 vCPUs (Intel Xeon)."]}}